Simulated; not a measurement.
{"formula": "Ce7Ni3", "space_group": "P6_3mc", "property": "a calculation that gave no result", "of": "relaxed structure and ground state", "method": {"name": "HSE06+D3", "program": "The DFT code and perhaps", "in_general": "The crystal is relaxed with density functional theory in a plane-wave PAW code, using HSE06+D3, with spin. That is HSE06, a hybrid functional with a quarter of exact exchange at short range, with the D3(BJ) correction for dispersion forces. DFT starts from a learned potential's guess (PET-MAD or PET-OMat) where that lies near the starting structure, and from the starting structure too where the guess goes far. A few collinear magnetic orders are tried wherever a moment survives, and the relaxation keeps the starting symmetry unless such an order lowers it. All this is at 0 K, for perfectly ordered crystals, without zero-point energy, spin–orbit coupling or a Hubbard U. Here r²SCAN+rVV10 relaxes each crystal first and searches its magnetic orders. HSE06+D3 then relaxes it again on a coarser k-mesh, and its energy is corrected to the usual mesh by the change that r²SCAN+rVV10 shows between the two. That leaves an error of about 2 meV per atom in an insulator, and up to 20 in a metal. Where both functionals give a crystal no moments and a gap of over 0.15 eV, and r²SCAN+rVV10 shows that the coarser mesh displaces its structure, that is corrected in the same way. D3's coefficients go by a smooth count of each atom's neighbours, in which each is weighed by its distance against the two covalent radii. That can be far from the usual coordination number, which therefore doesn't show whether they are steady. In many salts of Tl⁺, In⁺, Ge²⁺ and Mo⁶⁺ the count falls enough, as the cell swells, for the coefficients to grow. That can give a false, swollen minimum, as in rock-salt TlCl, where Tl's six bonds count as fewer than three. Its volume comes out 19% above r²SCAN+rVV10's. A ground state's report says so where that may have happened."}, "notes": ["Its times may leave out other runs that it had begun."], "structure": {"relaxed_in": null, "starting_structure": "a measured one from the Crystallography Open Database", "before_relaxation": {"space_group": "P6_3mc", "cell": {"a": 9.92, "c": 6.33}, "sites": [["Ce", "2b", "1/3", "2/3", 0], ["Ce", "6c", 0.125, 0.875, 0.2112], ["Ce", "6c", 0.4609, 0.5391, 0.5123], ["Ni", "6c", 0.1882, 0.8118, 0.7608]]}}, "notes_on_the_results": {"notes": ["The electrons did not reach self-consistency."]}, "run_times": {"this_calculation": ["r²SCAN+rVV10 single point, 14 runs (spin-polarised): from 3.1 min to 37 min (both of those: 20 atoms, 96 k-points, light settings) on 16 vCPUs, summing to 3.6 h.", "r²SCAN+rVV10 single point (20 atoms, 96 k-points, light settings): 2.8 min on 4 vCPUs (AMD EPYC).", "r²SCAN+rVV10 single point (20 atoms, 96 k-points, spin-polarised, light settings): 6.9 min on 32 vCPUs (AMD EPYC).", "r²SCAN+rVV10 relaxation, 5 runs (20 atoms, spin-polarised): from 16 min (112 k-points, 9 steps) to 63 min (45 k-points, 7 steps) on 16 vCPUs, summing to 2.6 h.", "r²SCAN+rVV10 single point, with its SCF unconverged (20 atoms, 36 k-points, spin-polarised): 13 min on 4 vCPUs (AMD EPYC).", "r²SCAN+rVV10 relaxation, with its SCF unconverged, 3 runs (20 atoms, 45 k-points, spin-polarised): 6.3 to 10 min each on 16 vCPUs, summing to 24 min.", "HSE06+D3 single point, with its SCF unconverged (40 atoms, 2×2×2 k-mesh, spin-polarised): 8.1 h on 32 vCPUs (AMD EPYC).", "HSE06+D3 single point, unfinished (40 atoms, 2×2×2 k-mesh, spin-polarised): 10 h on 32 vCPUs (AMD EPYC).", "PBEsol+U single point, with its SCF unconverged, 12 runs (40 atoms, 2×2×2 k-mesh, spin-polarised): 3.9 min to 5.0 h each on 16 vCPUs, summing to 18 h.", "PBEsol+U single point (40 atoms, 2×2×2 k-mesh, spin-polarised): 66 min on 16 vCPUs (Intel Xeon).", "PBEsol+U single point, 2 runs (20 atoms, 12 k-points, spin-polarised): 46 s to 7.2 min each on 4 vCPUs (AMD EPYC).", "PBEsol+U search for the lowest filling of the orbitals, with its SCF unconverged (40 atoms, 2×2×2 k-mesh, spin-polarised, light settings): 84 min on 4 vCPUs (Intel Xeon).", "PBEsol+U single point, unfinished (40 atoms, 2×2×2 k-mesh, spin-polarised): 5.0 h on 16 vCPUs (Intel Xeon).", "HSE06+D3 single point, 3 runs (spin-polarised): from 29 min (20 atoms, 45 k-points) to 3.5 h (40 atoms, 2×2×2 k-mesh) on 32 vCPUs, summing to 6.0 h.", "PBEsol+U search for the lowest filling of the orbitals (20 atoms, 12 k-points, spin-polarised, light settings): 6.1 min on 4 vCPUs (AMD EPYC).", "HSE06+D3 relaxation, with its SCF unconverged, 2 runs (20 atoms, 45 k-points, spin-polarised): 5.7 h and 9.2 h (4 steps) on 32 vCPUs (AMD EPYC).", "Together these used 1751 vCPU-hours."]}}